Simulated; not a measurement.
{"formula": "Cu2TiTe3", "space_group": "C2/m", "property": "point defect", "of": {"defect": "F on Te's site", "site": ["Te", "4i", 0.4158, 0, 0.6369]}, "method": {"name": "HSE06 supercell at one k-point, with the atoms held where r²SCAN left them after a search in PBEsol, and corrected for its size", "program": "VASP 6.6.1, with our DFT code for the band gap and the permittivities, and pydefect 0.10.1 for the correction", "known_error": "Twenty donors' levels were 0.13 eV from measured ones on average, but the eight deeper than 0.1 eV were 0.3 off and the worst 1.2; those tests had no host whose gap r²SCAN closes."}, "notes": ["The remaining notes are on the crystal's structure and ground state.", "r²SCAN puts Cu's and Ag's filled d levels too high, so such a compound's gap is typically 0.6 to 1.1 eV too narrow, and can close."], "caution": "Some of these results are doubtful; see the notes after them.", "values": {"host_band_gap_eV": 0.4, "stable_charges": [0], "further_charges_may_be_stable": true, "transition_levels": []}, "structure": {"cell": {"a": 19.987, "b": 4.003, "c": 7.179, "beta": 97.69}, "sites": [["Cu", "4i", 0.0456, 0, 0.1521], ["Cu", "4i", 0.2852, 0, 0.575], ["Ti", "4i", 0.3537, 0, 0.9393], ["Te", "4i", 0.0859, 0, 0.8317], ["Te", "4i", 0.2481, 0, 0.2117], ["Te", "4i", 0.4158, 0, 0.6369]], "relaxed_in": "r²SCAN", "starting_structure": "a measured one from the Crystallography Open Database"}, "ground_state": {"method": "r²SCAN", "program": "our DFT code", "energy_above_hull_meV_per_atom": 0, "magnetic_order": "none"}, "notes_on_the_results": {"notes": ["Charges from +1 to −1 were calculated, in a supercell of 48 atoms whose images lie 10.8 Å apart. There, at one mean-value k-point, away from Γ, VASP relaxed 13 defect structures with PBEsol, and then, with r²SCAN, the best at each charge that the defect held. A relaxation stops, often at its first step in the second functional, once it is predicted to gain under 4 meV more in the first or 8 meV in the second, and that gain is counted. One that runs out of steps may have up to 50 meV left. The size correction (after Kumagai and Oba) uses a static permittivity of 14 to 35 by axis, from our DFT code's perturbation theory with r²SCAN. That functional gives this crystal next to no gap, so the permittivity is a rough one, from a coarse k-mesh that avoids the points of high symmetry. Of three sites it is on the one that is lowest at a charge of +1, by 0.30 and 0.96 eV in PBEsol. Its other charges were started only there, and on another site its levels may differ.", "VASP then ran HSE06 on two of the defect's structures and on the perfect cell, with the atoms held. Those are the states that were stable in r²SCAN or might become so, and the hybrid hasn't tested any other charge. The valence-band top is the perfect cell's highest level, moved by r²SCAN's step from its k-point to the true top, and the gap of 0.4 eV is HSE06's by our DFT code. Spin–orbit coupling is left out, and may narrow that gap by up to a few tenths of an eV.", "The defect is neutral at every Fermi level, with no level found in the gap. No positive state was found to be stable in the gap (though the crossing (+1/0) lies only 0.21 eV inside the valence band). No negative state was found to be stable in the gap.", "Counting from the valence-band top, the study from r²SCAN's energies, in the same gap, has (+1/0) at 0.15 eV.", "At a charge of 0, with one unpaired electron and 81% of the atoms' spin on one Ti, it has 1 Ti at 1.81 Å, where Te had 3 Cu at 2.57 Å and 1 Ti at 2.64 Å (of which 3 Cu are now 2.84 to 2.98 Å away), and lies 0.8 Å off the site.", "At a charge of −1 the extra electrons spread widely from each of the search's usual starting structures that settled in PBEsol, whose conduction band lies too low. A DX centre isn't ruled out.", "In our runs such a defect very seldom keeps an odd electron at every Fermi level, so another stable charge and its level may well have been missed. Only the nearest neighbours are listed, so longer bonds may be left out.", "In r²SCAN the crystal's bands meet or nearly do, so its step to the valence-band top is rough.", "The remaining notes are on the crystal's structure and ground state.", "Spin–orbit coupling takes the ground state's density of states at the Fermi level from 0.03 to 0.06 per eV per atom."]}, "run_times": {"this_property": ["Our DFT code, r²SCAN single point (12 atoms, 36 k-points): 7 s on 4 vCPUs (Intel Xeon 6975P-C).", "Our DFT code, HSE06 single point with band energies, 4 runs (12 atoms, 64 k-points): from 3.5 min (bands at 11 k-points) to 7.4 min (bands at 9 k-points) on 16 vCPUs, summing to 22 min.", "Our DFT code, HSE06 single point (12 atoms, 64 k-points): 2.6 min on 16 vCPUs (AMD EPYC).", "Our DFT code, r²SCAN single point with band energies (12 atoms, 80 k-points, bands at 4 k-points): 19 s on 4 vCPUs (AMD EPYC).", "Our DFT code, r²SCAN DFPT permittivity and Born charges with their ground state (12 atoms, 36 k-points): 3.2 min on 16 vCPUs (AMD EPYC).", "Our DFT code, r²SCAN DFPT Γ-point phonons with their ground state (12 atoms, 36 k-points): 15 min on 16 vCPUs (AMD EPYC).", "pydefect, finite-size charge corrections, 13 runs: 2 to 3 s each on 4 vCPUs, summing to 34 s.", "Its runs, timed or not, include those on the perfect crystal, and the semilocal search for the defect's structures."]}}